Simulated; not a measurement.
{"formula": "Rb3CuPd2F9", "space_group": "C2/m", "property": "orbital make-up of the electronic states", "method": {"name": "r²SCAN+U (U = 3 eV on Cu), with Löwdin's projections of the states", "program": "our DFT code", "known_error": "In our tests on eleven compounds of Cr to Ni, VASP's U, which acts on other orbitals than our DFT code's, gave the d states 1 to 9 points more of the valence edge, in one made the lowest empty state another band's, and moved the d states' centre up by up to 0.4 eV and the anion's p down by up to 0.6 in the five where those were compared, while another choice of orbitals often changes a share by 10 to 60% of itself."}, "notes": ["Our DFT code projects the states on free atoms' orbitals, made orthogonal by Löwdin's method, and our own script averages over energy, so counts and shares are approximate.", "A shell's centre is the mean energy of the middle 80% of its filled states, over all its element's atoms, and its marks are the means around their 10% and 90% points. Its count includes its share of the bonds, so a formally empty shell has one too.", "What a shell has below the lowest energy that is counted, as in the 2s bands of N, O and F, is left out, so its count can be short.", "Energies are from the valence-band top, and states are counted down to −12 eV, or −17 for Rb 4p. A shell may have gaps between its marks, so its centre is a mean and needn't be a level. Weight in a distant band can pull a mark far out, and the centre too.", "The U lowers the filled states of the shell that it acts on and raises the empty ones, so these figures depend on its size.", "The shares of the highest filled and the lowest empty state are means over any states that are degenerate with them. Those within 0.3 eV can differ, since a flatter band nearby can outweigh that state.", "The rest of the states lies in shells that aren't named, such as most elements' outer s, or in no orbital, as between the atoms. Most metals' empty p shells aren't projected on, so their neighbours' counts and shares take in part of that weight.", "These states are calculated without spin–orbit coupling, which would split Rb 4p.", "The remaining notes are on the crystal's structure and ground state.", "r²SCAN+U can choose the wrong magnetic order, or give one to a crystal that really has none.", "Where Cu is beyond divalent, the gap and the moments can be false: r²SCAN with a U gave both to LaCuO₃, whose films are paramagnetic metals (Wang et al., arXiv:2504.07369, 2025).", "With a U, an order of the d orbitals can distort a crystal far more than it really does."], "caution": "The crystal's structure or ground state is in some doubt; see the notes after the results.", "values": {"filled_shells": {"Rb 4p": {"electrons_per_atom": 6.0, "centre_eV": -9.11, "lower_mark_eV": -9.3, "upper_mark_eV": -8.7}, "Cu 3d": {"electrons_per_atom": 9.1, "centre_eV": -3.64, "lower_mark_eV": -5.9, "upper_mark_eV": -1.9}, "Pd 4d": {"electrons_per_atom": 8.3, "centre_eV": -1.93, "lower_mark_eV": -5.3, "upper_mark_eV": -0.7}, "F 2p": {"electrons_per_atom": 5.7, "centre_eV": -3.85, "lower_mark_eV": -5.7, "upper_mark_eV": -2.0}}, "shares_within_0.3_eV_of_the_valence_band_top_percent": {"Pd 4d": 44, "F 2p": 38, "Cu 3d": 15, "the rest": 4}, "shares_within_0.3_eV_of_the_conduction_band_bottom_percent": {"Pd 4d": 50, "Cu 3d": 27, "F 2p": 17, "the rest": 6}, "shares_of_the_highest_filled_state_percent": {"Pd 4d": 41, "F 2p": 40, "Cu 3d": 15, "the rest": 3}, "shares_of_the_lowest_empty_state_percent": {"Pd 4d": 70, "F 2p": 13, "Cu 3d": 8, "the rest": 10}}, "structure": {"cell": {"a": 10.528, "b": 5.899, "c": 7.343, "beta": 92.18}, "sites": [["Rb", "2a", 0, 0, 0], ["Rb", "4i", 0.3305, 0, 0.6653], ["Cu", "2c", 0, 0, 0.5], ["Pd", "4i", 0.338, 0, 0.1729], ["F", "2b", 0, 0.5, 0], ["F", "4e", 0.25, 0.25, 0], ["F", "4i", 0.1744, 0, 0.3351], ["F", "8j", 0.0737, 0.2333, 0.6571]], "relaxed_in": "r²SCAN+U (U = 3 eV on Cu)", "starting_structure": "a calculated one from the Alexandria database"}, "ground_state": {"method": "r²SCAN+U", "program": "our DFT code", "energy_above_hull_meV_per_atom": 10, "magnetic_order": "antiferromagnetic"}, "notes_on_the_results": {"notes": ["The highest energy at which Rb 4p holds most of the states is −8.86 eV, and the next band begins 1.85 eV above that.", "The remaining notes are on the crystal's structure and ground state.", "The crystal's relaxation began in space group P-3m1 with 15 atoms in the primitive cell, and didn't keep that symmetry.", "The electrons with a U may settle in several states, and this is the lowest that a search found in this cell.", "The crystal has moments on Pd, which has no U, and in our tests on such compounds the gap in r²SCAN+U was typically a third of HSE06's."]}, "run_times": {"this_property": ["Our DFT code, r²SCAN+U single point with density of states (30 atoms, 75 k-points, 484-point k-mesh for the density of states, spin-polarised): 67 s on 16 vCPUs (AMD EPYC)."]}}